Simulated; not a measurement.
{"formula": "SrCuSF", "space_group": "P4/nmm", "property": "Seebeck coefficient against doping and temperature", "of": {"carriers": "holes"}, "method": {"name": "Boltzmann equation at a constant relaxation time, on r²SCAN's bands with spin–orbit coupling", "program": "The DFT code and BoltzTraP2 26.3.1", "known_error": "In our only tests with gaps over 1 eV in r²SCAN, on three oxides and TiCoSb, whose gaps reach 2.2 eV, it fell short of all 14 measured coefficients, typically by a third. Our checks add no k-points between the lines that a note describes, so a value can occasionally be off by several times what they show, above all where many bands cross near an edge, as in a supercell."}, "notes": ["Each mass is that of one parabolic band with as many holes and the same conductivity or Seebeck coefficient.", "While one sign of carrier conducts, the coefficient depends on how the relaxation time changes with energy, and not on its length. The second set of values has scattering in proportion to the density of states, which in doped crystals missed measurements by more, nearly always falling short, and sometimes had the wrong sign.", "The highest power factor is sought among the dopings of 10¹⁷ to 10²¹ per cm³ that give the coefficient the carriers' own sign, and leave the Fermi level within 0.5 eV of the gap.", "Doping only moves the Fermi level in the static crystal's bands, which is crude at 10²¹ per cm³. Phonon drag and polarons are left out, and whether the crystal can be so doped or so heated isn't calculated.", "The remaining notes are on the crystal's structure and ground state.", "r²SCAN puts Cu's and Ag's filled d levels too high, so such a compound's gap is typically 0.6 to 1.1 eV too narrow, and can close."], "caution": "Some of these results are doubtful; see the notes after them.", "structure": {"origin_choice": 2, "cell": {"a": 3.935, "c": 8.664}, "sites": [["Sr", "2c", 0.25, 0.25, 0.3308], ["Cu", "2a", 0.75, 0.25, 0], ["S", "2c", 0.25, 0.25, 0.8396], ["F", "2b", 0.75, 0.25, 0.5]], "relaxed_in": "r²SCAN", "starting_structure": "a calculated one from the Materials Project"}, "values": {"net_doping_per_cm3": [1e+18, 1e+19, 1e+20, 1e+21], "seebeck_coefficient_microvolt_per_K": {"300 K": [656, 458, 263, 80], "600 K": [721, 523, 325, 130], "900 K": [756, 557, 359, 162]}, "seebeck_coefficient_with_scattering_by_density_of_states_microvolt_per_K": {"300 K": [616, 419, 231, 68], "600 K": [696, 498, 301, 110], "900 K": [730, 532, 334, 137]}, "seebeck_coefficient_by_axis_microvolt_per_K": {"a": {"300 K": [656, 458, 263, 80], "600 K": [721, 523, 325, 130], "900 K": [755, 557, 359, 162]}, "c": {"300 K": [592, 396, 214, 135], "600 K": [756, 559, 366, 198], "900 K": [821, 623, 426, 234]}}, "conductivity_over_relaxation_time_1e18_per_ohm_m_s": {"300 K": [0.017, 0.17, 1.7, 17], "600 K": [0.016, 0.16, 1.6, 15], "900 K": [0.015, 0.15, 1.4, 13]}, "conductivity_over_relaxation_time_by_axis_1e18_per_ohm_m_s": {"a": {"300 K": [0.026, 0.26, 2.6, 25], "600 K": [0.024, 0.24, 2.4, 23], "900 K": [0.022, 0.22, 2.2, 20]}, "c": {"300 K": [0.00011, 0.0011, 0.0096, 0.076], "600 K": [9.6e-05, 0.00096, 0.0095, 0.11], "900 K": [0.00011, 0.0011, 0.011, 0.12]}}, "fermi_level_below_the_valence_band_top_eV": {"300 K": [-0.13, -0.07, -0.01, 0.1], "600 K": [-0.32, -0.2, -0.07, 0.08], "900 K": [-0.52, -0.34, -0.16, 0.05]}, "conductivity_mass_in_electron_masses": {"300 K": [1.6, 1.6, 1.6, 1.7], "600 K": [1.7, 1.7, 1.8, 1.9], "900 K": [1.9, 1.9, 2.0, 2.1]}, "seebeck_mass_in_electron_masses": {"300 K": [3.5, 3.5, 3.5, 2.8], "600 K": [2.9, 2.9, 2.9, 2.5], "900 K": [2.5, 2.5, 2.5, 2.3]}, "highest_power_factor_over_relaxation_time_1e10_W_per_m_K2_s": {"300 K": 15, "600 K": 28, "900 K": 36}, "doping_at_that_power_factor_per_cm3": {"300 K": 3e+20, "600 K": 6e+20, "900 K": 8e+20}, "seebeck_coefficient_at_that_power_factor_microvolt_per_K": {"300 K": 162, "600 K": 174, "900 K": 181}, "gap_of_these_bands_eV": 2.02}, "ground_state": {"method": "r²SCAN", "program": "dft", "energy_above_hull_meV_per_atom": 0, "magnetic_order": "none"}, "notes_on_the_results": {"notes": ["The bands have a gap of 2.02 eV, against a gap of 2.04 eV without spin–orbit coupling.", "Within 0.3 eV of their top, the valence bands have maxima at Γ (one valley) and at Γ (one valley, 0.03 eV lower).", "The sums count the calculated bands' states within 1.2 eV of the band edges, with BoltzTraP2's limit on the Fermi function's argument (fd._FD_XMAX) set to 60. For the second set, our script finds the mean squared velocity at each energy in bins of 0.005 meV, on up to eight randomly shifted k-meshes.", "BoltzTraP2 interpolated the bands from 268 k-points that symmetry leaves distinct, and misses further points near the edges by about 1 meV. The crystal's lattice planes lie up to 8.7 Å apart, so each k-point near a band edge was put on a line of 12 across the zone, at right angles to those planes. As a check, the sums were repeated with lines of half as many, and with a Fourier series that is smoother from one line to the next, each time with other random shifts. That changes the given tables of Seebeck coefficients and conductivities by 2% or less, with a coefficient's size taken as at least 86 μV/K and at most 500.", "The values without an axis are for grains of all orientations side by side. It can conduct under 5% as well along c as it does at best, so the coefficient there is of little use."]}, "run_times": {"this_property": ["r²SCAN+SOC single point with band energies, 3 runs (8 atoms, 64 k-points): from 7 s (bands at 49 k-points) to 13 s (bands at 64 k-points) on 16 vCPUs (AMD EPYC), summing to 29 s.", "r²SCAN+SOC single point with band energies (8 atoms, 64 k-points, bands at 145 k-points): 1.9 min on 4 vCPUs (Intel Xeon).", "BoltzTraP2, band interpolation and Boltzmann transport, 3 runs (8 atoms, 8 bands): from 9 s (268 irreducible k-points) to 14 s (185 irreducible k-points) on 4 vCPUs (AMD EPYC), summing to 33 s.", "BoltzTraP2, band interpolation and search for valleys (8 atoms, 8 bands, 129 irreducible k-points): 2 s on 4 vCPUs (Intel Xeon).", "Together these used 18 vCPU-minutes."]}}